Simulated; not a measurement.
{"formula": "TaNi4Pd", "space_group": "F-43m", "property": "electron–phonon coupling and superconductivity", "method": {"name": "An attempt at harmonic phonons and their coupling to the electrons by linear response in r²SCAN, without spin–orbit coupling, and then at the isotropic Eliashberg equations, with an assumed μ* of 0.13, the conventional value (arXiv:cond-mat/9604124), which we take at the phonons' root mean square energy", "program": "dft", "known_error": "In our tests on 39 superconductors it gave 0.3 to 5.5 times the measured transition temperature, and typically 1.3 times, on 20 its λ was typically 1.5 times the value inferred from experiment, and a few metals that hardly superconduct, or don't, got transitions of up to 12 K."}, "notes": ["The DFT code relaxed the crystal again in r²SCAN, where its volume is the same. Linear response gave its harmonic phonons and their coupling to the electrons, on a mesh that stands for a supercell 11 Å wide. The electrons' smearing of 0.4 eV, with which the phonons were calculated, can hide a weak charge-density wave. For the sums over the Fermi surface, the phonons and their coupling were interpolated onto a much denser mesh.", "Spin–orbit coupling is left out, which may matter with Ta."], "caution": "Some of these results are doubtful; see the notes after them.", "values": {"electron_phonon_coupling_lambda": null, "superconducting_temperature_K": null}, "structure": {"cell": {"a": 6.616}, "sites": [["Ta", "4a", 0, 0, 0], ["Ni", "16e", 0.6247, 0.6247, 0.6247], ["Pd", "4c", 0.25, 0.25, 0.25]], "relaxed_in": "r²SCAN", "starting_structure": "a calculated one from the Alexandria database"}, "ground_state": {"method": "r²SCAN", "program": "dft", "energy_above_hull_meV_per_atom": 0, "magnetic_order": "ferromagnetic", "kind_of_order_is_decided_in_this_method": false}, "notes_on_the_results": {"notes": ["No value is given. The ground state has moments, which a run in PBEsol didn't keep, and this calculation is of the crystal without them.", "The run's numbers follow all the same. They may be far off.", "Coupling: λ = 0.15, with 0.63 states per eV per atom at r²SCAN's Fermi level. The phonons that couple have a logarithmic mean of 19.0 meV and a root mean square of 22.1 meV, so λ⟨ω²⟩ = 75 meV². That product goes inversely as the mass of the atoms that move, so it weighs light atoms most, and compares the strength of scattering only between crystals of like masses. The highest phonon is 52.8 meV.", "Phonons under 17.2 meV give half of λ. By wavevector, the 41% of the zone that couples most strongly gives half. The three lowest of the 18 branches give 20%. By the atoms that move, Ta gives 0.03, Ni gives 0.09 and Pd gives 0.03.", "Transition: the isotropic Eliashberg equations give none down to 0.1 K with an assumed repulsion of μ* = 0.13, or even 0.10.", "The coupling makes the electrons 1 + λ = 1.15 times as heavy, and with that their heat capacity over the temperature is γ = 10.34 mJ/(mol K²) per formula unit. The bands alone give a plasma energy of E = 3.4 eV and a Fermi speed of v = 0.29 × 10⁶ m/s, in the mean over directions. With no isotropic transition, no gap, penetration depth or coherence length is given.", "With an eighth of the points on the mesh for the Fermi surface, λ comes out 2% lower. The full mesh's density of states is within 3% of the converged one. The phonons' own mesh wasn't refined. At q = (0.5, 0.5, 0.5) in the reciprocal axes of the cell that is given, where a distortion would double the primitive cell, the phonons are merely interpolated, so an instability there could be missed.", "The remaining notes are on the crystal's structure and ground state.", "The magnetic order is undecided, since the lowest states are too close to rank with confidence. DFT often gives a metal weak moments that the real one lacks, so this one's may not be real."]}, "run_times": {"this_property": ["r²SCAN single point, 2 runs (6 atoms): 6 s (5×5×5 k-mesh) and 14 s (11×11×11 k-mesh) on 4 vCPUs (Intel Xeon).", "r²SCAN relaxation (6 atoms, 8×8×8 k-mesh, 4 steps): 5 s on 4 vCPUs (AMD EPYC).", "r²SCAN DFPT electron–phonon coupling with its ground state, Boltzmann resistivity and Eliashberg equations (6 atoms, 432 k-points, 16-point q-mesh, 8,192-point fine k- and q-mesh): 47 min on 16 vCPUs (Intel Xeon).", "Together these used 13 vCPU-hours."]}}